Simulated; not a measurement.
{"formula": "SrRh2P4", "space_group": "I4/mmm", "property": "optical response and colour of a metal", "method": {"name": "r²SCAN", "program": "dft", "known_error": "In our tests on 21 metals, its reflectance near 633 nm missed the measured one by 4 percentage points in the median, but by 19 to 28 in copper, TiN and AuAl₂, and in an earlier test by 38 in VN."}, "notes": ["The spectrum is that of independent particles, without local fields or spin–orbit coupling. The free electrons' damping isn't calculated, but taken as 0.1 eV. The transitions between bands are smeared by 0.1 eV, and their lifetimes, which would smooth peaks and dips, are left out.", "A reflectance is a flat surface's at normal incidence, and the colour is that of its mirror reflection in daylight. They and ε are means over polarisations. The film is free-standing and has that mean ε, and the sunlight is AM1.5G. The sphere is far smaller than the wavelength, and a value for a range is a mean over photon energy. The dip is the lowest clear local minimum from 390 to 750 nm, and its place is only rough.", "The lowest plasmon is taken as the first energy at which ε₁ rises through zero with an ε₂ under 2, or under 5 if that zero is sharp. The strongest peak of energy loss can lie far higher. Over 8 eV ε₁ often grazes zero, so the plasmon can be many eV wide, and another zero could have counted. Its energy hasn't been tested against measurement."], "structure": {"cell": {"a": 6.792, "c": 5.569}, "sites": [["Sr", "2a", 0, 0, 0], ["Rh", "4d", 0, 0.5, 0.25], ["P", "8j", 0.2691, 0.5, 0]], "relaxed_in": "r²SCAN", "starting_structure": "a calculated one from the Alexandria database"}, "values": {"unscreened_plasma_energy_of_free_electrons_eV": 4.46, "least_unscreened_plasma_energy_over_polarisations_eV": 3.63, "polarisation_of_plasmon_and_onset": "across c", "lowest_plasmon_eV": 15.69, "interband_onset_eV": null, "reflectance_percent": {"450 nm": 38, "550 nm": 43, "633 nm": 41, "650 nm": 40}, "permittivity_at_633_nm": {"ε1": 4.1, "ε2": 11}, "dip_in_reflectance": {"wavelength_nm": 390, "reflectance_percent": 33}, "interband_ε2": {"0.5 eV": 62, "0.75 eV": 21, "1 eV": 11, "1.25 eV": 8.8, "1.5 eV": 8.0, "2 eV": 11, "3 eV": 8.0, "5 eV": 8.1}, "colour_CIELAB": {"L*": 71, "a*": -3, "b*": 4, "C*": 5}, "sunlight_absorbed_by_an_opaque_piece_percent": 49, "daylight_through_a_10_nm_film_percent": 37, "width_of_hyperbolic_range_eV": 0.0, "absorption_of_a_small_sphere_in_water_um2_per_um3": {"400 to 700 nm": 19, "700 to 1350 nm": 9.9}, "mean_interband_ε2_from_800_to_2500_nm": 18}, "ground_state": {"method": "r²SCAN", "program": "dft", "energy_above_hull_meV_per_atom": 67, "magnetic_order": "none"}, "notes_on_the_results": {"notes": ["The free electrons' plasma energy is 4.46 eV (4.8 across c and 3.6 along c). The plasmon is given for light polarised across c, where the crystal conducts best. That polarisation's ε₁ first rises through zero at 1.74 eV, but with an ε₂ of 8.4 that is too damped to count as a plasmon. The lowest zero that is sharp, or has little loss, is the plasmon at 15.69 eV.", "Up to 8 eV, the mean ε₂ of the transitions between bands has local peaks of 12 at 2.2 eV, 10 at 3.8 eV and 7.3 at 7.6 eV. For light polarised across c, the ε₂ of the transitions between bands is already over 1 at 0.3 eV, the lowest energy that is looked at, so no onset is given. A clear window, in which it stays under 1 just above the plasmon, is looked for only where the plasmon lies under 5 eV.", "Between 0.5 and 5 eV, a small sphere of it in water absorbs with its most prominent peak at 1.63 eV, where its cross-section for each volume is 17 μm² per μm³ and ε is −2.7 + 7.7i for the polarisation that absorbs most. By 5 eV that cross-section has risen further, to 51. The sphere's plasmon needs ε₁ near −3.5 and a small ε₂.", "From 5.01 eV to 6.13 eV, ε₁ is negative for one polarisation and positive for another, and that is the widest of several such stretches. But to count as hyperbolic it has to be larger in size than ε₂ in both, and no such range is 0.05 eV wide. Within that stretch it comes nearest at 5.19 eV, where ε is 1.1 + 9.0i across c and −0.67 + 5.6i along c."]}, "run_times": {"this_property": ["r²SCAN single point with independent-particle optics (7 atoms, 8×8×8 k-mesh, 86 bands, k·p interpolation between the k-points): 62 s on 4 vCPUs (AMD EPYC)."]}}